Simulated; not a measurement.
{"formula": "K3CmF8", "space_group": "I4/mmm", "property": "orbital make-up of the electronic states", "method": {"name": "r²SCAN, with Löwdin's projections of the states", "program": "our DFT code", "known_error": "In our tests on 61 crystals, our DFT code and VASP agreed within 0.05 eV on a centre and 1 point on a share nine times in ten, but another choice of orbitals often changes a share by 10 to 60% of itself, and typically moves a centre by 0.1 eV, or by 0.3 for an early metal's d and 0.7 for a metal's p."}, "notes": ["Our DFT code projects the states on free atoms' orbitals, made orthogonal by Löwdin's method, and our own script averages over energy, so counts and shares are approximate.", "A shell's centre is the mean energy of the middle 80% of its filled states, over all its element's atoms, and its marks are the means around their 10% and 90% points. Its count includes its share of the bonds, so a formally empty shell has one too.", "What a shell has below the lowest energy that is counted, as in the 2s bands of N, O and F, is left out, so its count can be short.", "Energies are from the valence-band top, and states are counted down to −12 eV, or −17 for K 3p. A shell may have gaps between its marks, so its centre is a mean and needn't be a level. Weight in a distant band can pull a mark far out, and the centre too.", "In reality the 5f states of Cm are much changed by spin–orbit coupling and by correlation, which are left out, so their figures are only a rough guide.", "The shares of the highest filled and the lowest empty state are means over any states that are degenerate with them. Those within 0.3 eV can differ, since a flatter band nearby can outweigh that state.", "The rest of the states lies in shells that aren't named, such as most elements' outer s, or in no orbital, as between the atoms. Most metals' empty p shells aren't projected on, so their neighbours' counts and shares take in part of that weight.", "The d shell of Cm is wide enough to take in part of the neighbours' states, so its weight in the filled states can be too high.", "The remaining notes are on the crystal's structure and ground state.", "Nearly all the compounds of Cm from which the hull is built are copies of like elements' compounds, so a missing competing phase is likelier than usual.", "A partly filled 5f shell has several states in r²SCAN, and a calculation can end in one that is up to 0.1 eV per atom above the lowest, with another gap and another ranking of the magnetic orders.", "The ground state's moments on curium are the spins alone, without the orbital moments that spin–orbit coupling brings. The real moments on curium, and their order, may be quite different, or they may vanish.", "r²SCAN puts the filled 5f levels of curium too high and the empty ones too low, so the real gap may be much wider than r²SCAN's, as it was by 1.5 to 2 eV in our tests of three dioxides.", "r²SCAN can choose the wrong magnetic order, or give one to a crystal that really has none."], "caution": "The crystal's structure or ground state is in some doubt; see the notes after the results.", "values": {"filled_shells": {"K 3p": {"electrons_per_atom": 6.0, "centre_eV": -9.4, "lower_mark_eV": -9.5, "upper_mark_eV": -9.3}, "Cm 6d": {"electrons_per_atom": 1.2, "centre_eV": -2.75, "lower_mark_eV": -3.2, "upper_mark_eV": -2.5}, "Cm 5f": {"electrons_per_atom": 6.5, "centre_eV": -2.05, "lower_mark_eV": -3.0, "upper_mark_eV": -0.5}, "F 2p": {"electrons_per_atom": 5.5, "centre_eV": -1.62, "lower_mark_eV": -2.9, "upper_mark_eV": -0.5}}, "shares_within_0.3_eV_of_the_valence_band_top_percent": {"F 2p": 67, "Cm 5f": 30, "the rest": 3}, "shares_within_0.3_eV_of_the_conduction_band_bottom_percent": {"F 2p": 50, "Cm 5f": 47, "the rest": 3}, "shares_of_the_highest_filled_state_percent": {"F 2p": 69, "Cm 5f": 29, "the rest": 2}, "shares_of_the_lowest_empty_state_percent": {"Cm 5f": 51, "F 2p": 46, "the rest": 3}, "other_spins_edge_below_the_valence_band_top_eV": 0.34, "other_spins_edge_above_the_conduction_band_bottom_eV": 2.52, "top_and_bottom_have_opposite_spins": false}, "structure": {"cell": {"a": 5.884, "c": 11.757}, "sites": [["K", "2a", 0, 0, 0], ["K", "4d", 0, 0.5, 0.25], ["Cm", "2b", 0, 0, 0.5], ["F", "16m", 0.2146, 0.2146, 0.391]], "relaxed_in": "r²SCAN", "starting_structure": "a guess, made by putting other elements into another crystal's structure, with its cell estimated from like compounds, by learned potentials and a fit to DFT's volumes"}, "ground_state": {"method": "r²SCAN", "program": "our DFT code", "energy_above_hull_meV_per_atom": 8, "magnetic_order": "ferromagnetic", "kind_of_order_is_decided_in_this_method": false}, "notes_on_the_results": {"notes": ["The highest energy at which K 3p holds most of the states is −9.25 eV, and the next band begins 5.90 eV above that.", "The remaining notes are on the crystal's structure and ground state.", "The magnetic order is undecided, since the lowest states are too close to rank with confidence.", "A distortion to a lower symmetry strains the crystal by up to 0.5% and shifts atoms by up to 0.03 Å, which is averaged out in the structure that is given."]}, "run_times": {"this_property": ["Our DFT code, r²SCAN single point with density of states (12 atoms, 6×6×6 k-mesh, 11×11×11 k-mesh for the density of states, spin-polarised): 46 s on 16 vCPUs (Intel Xeon)."]}}